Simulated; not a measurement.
{"formula": "MgCo2IrC", "space_group": "P4/mmm", "property": "electric field gradients and quadrupole couplings", "method": {"name": "r²SCAN", "program": "dft", "known_error": "These runs use the DFT code's usual PAW data, as the ground state did."}, "notes": ["The gradients are for atoms at rest. Vzz is the tensor's principal value of largest size. A coupling is the size of eQVzz/h, for the isotope's tabulated quadrupole moment Q (Stone, IAEA, INDC(NDS)-0833, 2021).", "Spin–orbit coupling is left out, which can move the gradients at and beside Ir. In our tests it moved some heavy elements' by next to nothing, and Bi's in Bi₂Se₃ by over half.", "The gradients are those of the magnetic state, whose order, uneven filling of the orbitals or slight distortion can give a site a gradient or an asymmetry that the structure's symmetry forbids. Where it makes a site's atoms differ, the largest is given. An NQR line leaves out the hyperfine field of that order, which would split it.", "The remaining notes are on the crystal's structure and ground state.", "r²SCAN puts the magnetic metals Cr, Fe and Co too low in energy beside many of their compounds, so one that has been made can seem unstable, most of all where that element is among its competing phases.", "r²SCAN can give a metal moments that are too large, or that the real one lacks, and can choose the wrong order."], "caution": "Some of these results are doubtful; see the notes after them.", "values": {"sites": {"Mg": {"Vzz_1e21_V_per_m2": 0.99, "asymmetry": 0.0, "isotope": "25Mg", "quadrupole_coupling_size_MHz": 4.79, "highest_NQR_line_MHz": 1.44}, "Co": {"Vzz_1e21_V_per_m2": 3.0, "asymmetry": 0.85, "isotope": "59Co", "quadrupole_coupling_size_MHz": 30.5, "highest_NQR_line_MHz": 6.03}, "Ir": {"Vzz_1e21_V_per_m2": -22.3, "asymmetry": 0.0, "Vzz_axis": "along c (towards a neighbouring C)", "isotope": "191Ir", "quadrupole_coupling_size_MHz": 439, "highest_NQR_line_MHz": 220}, "C": {"Vzz_1e21_V_per_m2": -0.83, "asymmetry": 0.0}}}, "structure": {"cell": {"a": 3.854, "c": 3.993}, "sites": [["Mg", "1a", 0, 0, 0], ["Co", "2e", 0, 0.5, 0.5], ["Ir", "1c", 0.5, 0.5, 0], ["C", "1d", 0.5, 0.5, 0.5]], "relaxed_in": "r²SCAN", "starting_structure": "a calculated one from the Alexandria database"}, "ground_state": {"method": "r²SCAN", "program": "dft", "energy_above_hull_meV_per_atom": 107, "magnetic_order": "antiferromagnetic"}, "notes_on_the_results": {"notes": ["By Löwdin's projections in the DFT code, Ir's d orbitals hold 8.13 electrons, and dxy + dx²−y² − (dxz + dyz)/2 − dz² is +0.69, with z along the axis of Vzz. These counts move charge from anions to cations, so they compare only between sites with like neighbours, and to about 0.03 electron. A positive imbalance makes Vzz more positive, but uneven p orbitals, which aren't counted, often outweigh it.", "The gradient at Ir is less sure than the known error says.", "At Mg, Co and C, a coarser mesh of k-points may change the gradient by up to a quarter, or by 0.04 × 10²¹ V/m² where it is small.", "Where the asymmetry is near 1, Vzz's sign and axis say little."]}, "run_times": {"this_property": ["r²SCAN single point with electric field gradients (10 atoms, 3,150 k-points, spin-polarised): 1.8 min on 16 vCPUs (Intel Xeon).", "r²SCAN single point with electric field gradients on a coarser k-mesh as a check (10 atoms, 1,568 k-points, spin-polarised): 3.1 min on 4 vCPUs (Intel Xeon).", "r²SCAN single point (10 atoms, 810 k-points, spin-polarised): 29 s on 16 vCPUs (Intel Xeon).", "Together these used 49 vCPU-minutes."]}}